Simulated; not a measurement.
{"formula": "Ca4GdO(BO3)3", "space_group": "Cm", "property": "spontaneous polarisation and its reversal", "method": {"name": "r²SCAN, by the Berry phase along a path from a relaxed non-polar structure, at 0 K", "program": "The DFT code, with our own scripts for that structure, the path, the branch and the barrier", "known_error": "No measurement tests this route's polarisation, but those of 22 ferroelectric phases were typically 28% from the measured ones in our tests."}, "notes": ["The polarisation by this route is the change from the reference, a non-polar structure halfway to the reversed crystal, on the one branch that the Berry phase follows over 11 points of a path from there to the crystal, which are interpolated and not relaxed. It is the charge that this route carries, and one that moves other atoms, or turns whole molecules, can give another size or the opposite sign.", "The components add as vectors along the cell's oblique axes, and so aren't projections.", "The reference was relaxed with its symmetry held, and is given with its own axes, origin and order of sites.", "The ideal field comes from the path's steepest slope of the energy against the polarisation, with the whole crystal turning over at once. Real crystals switch at far lower fields, by moving the walls between domains, if they don't break down first.", "References were sought only in the cell of the crystal's magnetic order. An antipolar order that needs a larger cell wasn't tried, and could lie far lower, even below the crystal.", "The remaining notes are on the crystal's structure and ground state.", "The gap in r²SCAN is typically 20 to 30% too narrow, by our tests.", "r²SCAN can choose the wrong magnetic order, or give one to a crystal that really has none."], "caution": "Some of these results are doubtful; see the notes after them.", "values": {"spontaneous_polarisation_μC_per_cm2": null, "switching_barrier_upper_bound_meV_per_atom": 260, "polar_well_depth_upper_bound_meV_per_atom": 141, "ideal_switching_field_upper_bound_MV_per_cm": 366, "polarisation_by_this_route_μC_per_cm2": 28.8, "its_components_along_the_axes_μC_per_cm2": {"a": -20.5, "c": -24.6}, "quanta_between_branches_μC_per_cm2": {"a": 57.5, "c": 25.3}, "shifts_along_the_polarisation_Å": {"Ca1": 0.27, "Ca2": 0.39, "Gd": 0.1, "B1": 0.14, "B2": 0.11, "O1": -0.11, "O2": 0.13, "O3": 0.43, "O4": -0.36, "O5": -0.47, "O6": 0.39}, "reference_band_gap_eV": 3.72, "reference_energy_above_the_crystal_meV_per_atom": 141, "reference_structure": {"space_group": "P-1", "cell": {"a": 3.667, "b": 8.346, "c": 8.816, "alpha": 63.59, "beta": 80.74, "gamma": 85.46}, "sites": [["Ca", "2i", 0.3199, 0.1508, 0.3024], ["Ca", "2i", 0.4646, 0.6004, 0.2512], ["Gd", "1a", 0, 0, 0], ["B", "1c", 0, 0.5, 0], ["B", "2i", 0.2167, 0.2001, 0.5992], ["O", "2i", 0.0175, 0.4493, 0.1563], ["O", "2i", 0.0653, 0.2498, 0.7268], ["O", "2i", 0.1715, 0.0259, 0.6276], ["O", "2i", 0.4215, 0.3158, 0.4543], ["O", "2i", 0.4578, 0.1654, 0.0293]]}}, "structure": {"cell": {"a": 8.077, "b": 15.998, "c": 3.552, "beta": 101.28}, "sites": [["Ca", "4b", 0, 0.1127, 0], ["Ca", "4b", 0.1227, 0.3175, 0.3293], ["Gd", "2a", 0.3592, 0, 0.6728], ["B", "2a", 0.7341, 0, 0.3733], ["B", "4b", 0.3093, 0.1944, 0.7549], ["O", "2a", 0.1855, 0, 0.0924], ["O", "2a", 0.5599, 0, 0.2765], ["O", "4b", 0.1521, 0.1718, 0.5572], ["O", "4b", 0.3201, 0.4253, 0.4214], ["O", "4b", 0.3279, 0.269, 0.9502], ["O", "4b", 0.4472, 0.1429, 0.7527]], "relaxed_in": "r²SCAN", "starting_structure": "a measured one from the Crystallography Open Database"}, "ground_state": {"method": "r²SCAN", "program": "dft", "energy_above_hull_meV_per_atom": 0, "magnetic_order": "antiferromagnetic"}, "notes_on_the_results": {"notes": ["The polarisation is given as this route's and not as the crystal's, since the route breaks covalent bonds of B and O, and so doesn't show that a field could reverse the crystal.", "The shifts of the crystal's sites run from the reference to the crystal, and are measured from the mean of the O atoms. The largest shift in any direction is 1.29 Å, of O.", "The path has a hump, 45% of the way from the crystal to the reference. It may be far smaller or absent on a better path, and another route could be easier. Without the hump, the barrier would be the reference's own height.", "The path has a gap at every point that was calculated.", "Another reference, in space group P-1, lies 141 meV per atom above the crystal. It gives no polarisation, since the electrons' state and its Berry phase couldn't be followed smoothly to it.", "The search went on to far references, which take a large shear, or a shift of over 1.2 Å for some atom or 0.56 Å as a root mean square, but any that DFT was given couldn't be relaxed, or changed too far as it relaxed."]}, "run_times": {"this_property": ["r²SCAN relaxation, 8 runs (36 atoms, spin-polarised): from 19 s (36 k-points, 2 steps) to 2.9 min (36 k-points, 20 steps) on 16 vCPUs, summing to 7.9 min.", "r²SCAN single point, 4 runs (36 atoms, 96 k-points, spin-polarised): 27 to 61 s each on 16 vCPUs (AMD EPYC), summing to 2.5 min.", "r²SCAN single point with band energies, 4 runs (36 atoms, 96 k-points, spin-polarised): from 49 s (bands at 14 k-points) to 3.2 min (bands at 93 k-points) on 16 vCPUs, summing to 7.0 min.", "r²SCAN single point with Berry-phase polarisation, 27 runs (36 atoms, 36 k-points, spin-polarised): 16 to 64 s each on 16 vCPUs, summing to 15 min.", "The learned potential PET-OMat, screening of polarisation-switching paths (36 atoms, 2 paths): 35 s on 4 vCPUs (AMD EPYC).", "Together these used 8.6 vCPU-hours."]}}